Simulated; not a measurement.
{"material": "amorphous SiO₂/largely crystalline HfO₂ with an oxide layer of 75% La and 25% Nb", "family": "dipole layers between amorphous silica and largely crystalline hafnia", "design": {"dopant": "Nb", "codopant": "La", "share": 75}, "added_cations_1e14_per_cm2": {"La": 5.44, "Nb": 1.81}, "method": "Learned potentials made this structure. NEP89 quenched the two films, and PET-MAD relaxed them, and then, with every mass set to 25 u, melted the middle of the stack at 5000 K, held it at 3200 K for 4.5 ps, cooled it to 1400 K in 9 ps and then to 100 K, and relaxed it. r²SCAN at 500 eV (PAW, Γ point, dipole correction) then relaxed it for up to 12 steps, towards 0.12 eV/Å. Atoms tagged 0 stayed where the potentials put them, and those tagged 2 moved as one body. The undoped stacks' and crystalline oxides' values were calculated beforehand in the DFT code, with the same PAW files. A threshold shift is the vacuum step of a blank, which is the same stack with a layer of HfO₂, less this stack's.", "check_against_measurements": "This method missed its check: for six elements, differences between mean shifts were 0.32 V off, where 0.25 was allowed and predicting no change gives 0.44. That supports a large change's direction, and not its size. The other quantities are unchecked. No measured shift was compared for Nb.", "limits": "There is no silicon channel, gate metal or fixed charge, and the layer was put at the interface by hand. The potentials have no explicit long-range electrostatics. PET-MAD's energies favour large dipoles more than r²SCAN's do, so it probably exaggerates differences between layers. The slab's free faces can set its gap. The melt's height is fixed by an assumed volume for each oxide, which the added thickness mostly repeats.", "note": "This is one small glass. Its step scatters from glass to glass by 0.6 to 1.2 V, depending on the layer, so only the mean of many is a prediction. A state's shares are as the DFT code divides it among the atoms, and another division would give other shares.", "zero_of_the_shifts": "The blank only adds HfO₂ to HfO₂, which should shift nothing, yet its vacuum step lies 0.26 ± 0.05 V from that of the stack with no layer, for an unknown cause. So the zero of these shifts is unsure by about that much, and those from the blank were mostly more negative than the measured ones.", "threshold_shift_of_all_cells_V": {"mean": -0.548, "standard_error": 0.065, "cells": 128, "mean_from_the_stack_with_no_layer": -0.283}, "r2SCAN": {"vacuum_step_hafnia_less_silica_eV": -0.613, "slab_gap_eV": 3.111, "highest_filled_state_shares": {"O": 0.95, "Si": 0.0, "Hf": 0.05, "La": 0.0, "Nb": 0.0}, "lowest_empty_state_shares": {"O": 0.31, "Si": 0.03, "Hf": 0.0, "La": 0.02, "Nb": 0.64}, "threshold_shift_V": -0.931, "largest_force_left_eV_per_angstrom": 0.134, "dopants": {"La": {"effective_coordination_number": 5.28, "oxygen_bond_angstrom": 2.425, "share_of_its_oxygens_on_Si": 0.68, "share_of_its_oxygens_on_Hf": 0.36}, "Nb": {"effective_coordination_number": 5.6, "oxygen_bond_angstrom": 1.982, "share_of_its_oxygens_on_Si": 0.33, "share_of_its_oxygens_on_Hf": 0.58}}, "Si_O_Si_bridges": 38, "oxygens_on_one_Si": 20, "O_O_bonds": 0}, "structure_from_the_learned_potentials": {"cell_angstrom": [10.5, 10.5, 30.0], "elements": "O Si Si Si O O O Si O O O O O O O Si O O Si Si O O Si O O Si O O Si O Si O Si O Si O O O Si O O O O O Si Si O O O Si O O O O Si O O Si O O O O O Si O Si O Si Si Si O O O O O Hf O Hf O O Hf Hf Hf Hf Hf O O O Hf O O O O Hf O Hf O O O O O O O O O O O O O Hf O Hf Hf O Hf Hf O O O O Hf Hf O O O Hf O O Hf O Hf Hf Hf O O O Hf O O O O Hf O O O O O O O La O O La O La O O O O Nb La La La Nb O O", "tags": "1110101001101010110001001000111010000111111011110110101010000101001110101111211111112121212222212212122212221221222111112111222111222211221221211111111111111111111111", "positions_angstrom": [[1.374, 2.039, 17.366], [7.448, 9.225, 10.513], [9.981, 10.25, 13.836], [6.634, 8.382, 7.658], [7.671, 2.351, 12.388], [3.826, 2.789, 8.973], [0.887, 8.248, 10.604], [9.465, 2.589, 8.425], [0.504, 2.255, 7.962], [8.515, 6.502, 13.462], [9.791, 6.121, 11.009], [0.215, 10.23, 7.919], [7.512, 0.298, 10.809], [9.564, 5.928, 6.238], [8.483, 10.44, 14.301], [0.152, 10.073, 6.284], [1.662, 5.267, 12.412], [2.796, 3.274, 13.557], [8.408, 1.641, 5.989], [4.251, 2.934, 7.433], [5.741, 6.997, 7.66], [3.062, 10.361, 14.732], [5.97, 5.375, 7.58], [7.142, 5.053, 6.517], [6.676, 8.444, 14.23], [5.689, 0.572, 6.251], [8.088, 7.968, 7.114], [10.138, 7.206, 8.549], [3.164, 4.609, 12.691], [9.757, 3.971, 12.943], [7.556, 7.072, 14.678], [8.391, 1.663, 7.624], [5.907, 9.122, 12.975], [6.766, 9.087, 9.1], [2.854, 0.858, 6.296], [1.548, 0.157, 5.624], [4.211, 0.313, 5.581], [1.064, 0.463, 10.152], [10.039, 7.473, 10.12], [5.982, 3.482, 14.217], [6.57, 8.496, 11.649], [0.288, 1.099, 14.233], [4.386, 8.68, 13.072], [4.683, 4.481, 7.134], [0.296, 3.352, 17.243], [5.28, 4.879, 14.606], [0.096, 8.983, 14.718], [9.306, 2.61, 10.022], [3.076, 2.492, 6.371], [4.063, 2.728, 10.577], [2.315, 7.853, 14.253], [6.43, 4.784, 9.016], [8.866, 8.507, 10.439], [9.149, 4.119, 8.029], [0.993, 7.646, 15.161], [2.651, 0.53, 7.907], [5.882, 0.286, 12.836], [9.586, 7.378, 7.015], [9.504, 0.503, 5.59], [8.792, 3.213, 5.59], [6.974, 1.133, 5.4], [4.286, 4.512, 15.838], [6.045, 9.573, 6.745], [6.662, 1.284, 11.769], [5.433, 1.809, 7.287], [8.686, 4.574, 6.535], [10.207, 10.097, 12.203], [0.988, 9.721, 11.248], [2.978, 9.206, 13.642], [1.196, 0.878, 8.541], [3.002, 1.78, 11.263], [10.424, 8.464, 6.118], [8.506, 2.841, 20.854], [6.323, 0.941, 15.593], [1.326, 2.95, 20.952], [8.384, 6.885, 19.326], [10.195, 1.401, 22.785], [3.24, 4.423, 20.591], [6.63, 8.19, 18.857], [8.485, 5.388, 20.784], [1.212, 7.281, 18.846], [10.249, 4.406, 20.431], [10.298, 9.57, 20.467], [6.646, 9.492, 20.477], [6.695, 5.18, 24.173], [1.604, 5.474, 20.273], [4.946, 9.132, 24.538], [9.754, 8.422, 18.794], [4.946, 7.764, 23.067], [5.058, 2.771, 20.85], [3.19, 3.929, 22.587], [6.694, 6.648, 22.779], [10.198, 3.929, 22.59], [10.194, 5.178, 24.176], [3.192, 1.4, 22.782], [8.388, 1.558, 19.105], [4.942, 3.882, 24.538], [1.447, 9.128, 24.539], [10.317, 0.769, 19.246], [10.194, 6.648, 22.783], [3.876, 5.266, 18.619], [1.447, 3.882, 24.55], [1.444, 1.071, 24.6], [8.444, 1.075, 24.599], [8.768, 0.734, 17.213], [8.441, 6.326, 24.597], [6.702, 3.927, 22.59], [4.946, 1.073, 24.592], [3.15, 2.952, 19.259], [4.945, 2.514, 23.066], [6.702, 9.177, 22.584], [1.654, 1.523, 19.545], [1.444, 7.763, 23.065], [1.443, 6.325, 24.597], [8.445, 7.765, 23.065], [3.278, 3.882, 17.392], [10.017, 3.251, 18.725], [1.455, 9.399, 18.875], [3.348, 0.483, 18.995], [1.298, 8.026, 20.882], [10.195, 10.425, 24.17], [3.121, 9.368, 20.377], [1.579, 0.162, 21.03], [6.77, 5.639, 18.951], [3.196, 6.649, 22.783], [6.697, 10.428, 24.169], [10.197, 9.178, 22.583], [6.725, 2.846, 18.939], [6.8, 4.187, 20.47], [8.36, 8.059, 20.953], [1.444, 2.516, 23.074], [8.447, 2.518, 23.072], [3.194, 10.425, 24.169], [8.45, 3.883, 24.549], [8.369, 0.08, 20.528], [10.113, 5.934, 18.934], [3.194, 5.177, 24.174], [6.698, 1.399, 22.779], [0.358, 6.26, 14.637], [4.946, 6.325, 24.6], [8.448, 9.132, 24.54], [5.079, 6.777, 19.362], [3.194, 9.177, 22.582], [3.301, 7.748, 19.025], [6.404, 5.965, 14.991], [4.294, 5.494, 13.445], [2.206, 9.765, 12.292], [5.636, 2.236, 10.879], [1.4, 4.553, 17.215], [4.394, 1.755, 14.953], [4.981, 8.083, 20.937], [3.864, 4.22, 11.247], [7.754, 4.136, 10.708], [9.738, 3.319, 16.077], [7.185, 9.642, 16.576], [4.946, 0.106, 20.676], [1.163, 7.754, 16.751], [4.509, 2.171, 17.384], [5.021, 5.401, 20.872], [10.27, 5.671, 12.93], [1.069, 2.239, 12.351], [8.118, 2.278, 14.837], [0.431, 10.268, 16.988], [5.016, 1.594, 19.222], [6.522, 0.389, 18.774], [8.238, 7.578, 16.025]]}, "structure_after_r2SCAN": {"cell_angstrom": [10.5, 10.5, 30.0], "elements": "O Si Si Si O O O Si O O O O O O O Si O O Si Si O O Si O O Si O O Si O Si O Si O Si O O O Si O O O O O Si Si O O O Si O O O O Si O O Si O O O O O Si O Si O Si Si Si O O O O O Hf O Hf O O Hf Hf Hf Hf Hf O O O Hf O O O O Hf O Hf O O O O O O O O O O O O O Hf O Hf Hf O Hf Hf O O O O Hf Hf O O O Hf O O Hf O Hf Hf Hf O O O Hf O O O O Hf O O O O O O O La O O La O La O O O O Nb La La La Nb O O", "tags": "1110101001101010110001001000111010000111111011110110101010000101001110101111211111112121212222212212122212221221222111112111222111222211221221211111111111111111111111", "positions_angstrom": [[1.181, 2.859, 17.071], [7.56, 9.597, 10.359], [10.122, 10.73, 13.748], [6.634, 8.382, 7.658], [7.809, 2.615, 12.219], [3.826, 2.789, 8.973], [0.922, 8.486, 10.563], [9.465, 2.589, 8.425], [0.504, 2.255, 7.962], [8.619, 7.079, 13.713], [9.562, 6.651, 11.055], [0.215, 10.23, 7.919], [7.362, 0.69, 10.466], [9.564, 5.928, 6.238], [8.728, 10.98, 14.47], [0.152, 10.073, 6.284], [1.555, 5.869, 12.166], [2.648, 3.881, 13.345], [8.408, 1.641, 5.989], [4.251, 2.934, 7.433], [5.741, 6.997, 7.66], [3.456, 10.838, 14.466], [5.97, 5.375, 7.58], [7.142, 5.053, 6.517], [6.812, 9.06, 14.277], [5.689, 0.572, 6.251], [8.088, 7.968, 7.114], [10.138, 7.206, 8.549], [3.025, 5.146, 12.398], [9.696, 4.5, 12.825], [7.532, 7.631, 14.82], [8.391, 1.663, 7.624], [6.105, 9.533, 12.898], [6.766, 9.087, 9.1], [2.854, 0.858, 6.296], [1.548, 0.157, 5.624], [4.211, 0.313, 5.581], [1.151, 0.654, 10.148], [10.035, 7.83, 10.028], [6.0, 4.149, 13.839], [6.987, 8.909, 11.699], [0.468, 1.597, 13.984], [4.603, 9.009, 12.837], [4.683, 4.481, 7.134], [0.207, 4.229, 16.927], [5.226, 5.515, 14.209], [0.319, 9.497, 14.568], [9.427, 2.712, 10.027], [3.076, 2.492, 6.371], [4.028, 2.996, 10.567], [2.649, 8.329, 14.355], [6.43, 4.784, 9.016], [9.05, 9.091, 10.084], [9.149, 4.119, 8.029], [1.212, 8.202, 15.074], [2.651, 0.53, 7.907], [6.028, 0.661, 12.71], [9.586, 7.378, 7.015], [9.504, 0.503, 5.59], [8.792, 3.213, 5.59], [6.974, 1.133, 5.4], [4.176, 5.176, 15.391], [6.045, 9.573, 6.745], [6.7, 1.645, 11.604], [5.433, 1.809, 7.287], [8.686, 4.574, 6.535], [10.224, 10.393, 12.14], [1.037, 9.941, 11.257], [3.249, 9.584, 13.518], [1.196, 0.878, 8.541], [3.088, 2.025, 11.397], [10.424, 8.464, 6.118], [8.405, 3.915, 20.548], [6.279, 1.685, 15.326], [1.218, 3.996, 20.645], [8.258, 7.889, 18.846], [10.067, 2.494, 22.484], [3.134, 5.416, 20.271], [6.454, 9.215, 18.548], [8.352, 6.44, 20.398], [1.159, 8.221, 18.66], [10.108, 5.436, 20.115], [10.119, 10.563, 20.162], [6.534, 10.507, 20.184], [6.567, 6.273, 23.872], [1.508, 6.497, 19.985], [4.818, 10.225, 24.237], [9.534, 9.513, 18.383], [4.818, 8.857, 22.766], [4.888, 3.834, 20.56], [3.063, 5.023, 22.286], [6.567, 7.741, 22.478], [10.07, 5.023, 22.289], [10.066, 6.272, 23.875], [3.065, 2.494, 22.481], [8.255, 2.574, 18.842], [4.814, 4.976, 24.237], [1.32, 10.222, 24.238], [10.164, 1.743, 18.974], [10.066, 7.742, 22.482], [3.79, 6.272, 18.263], [1.319, 4.975, 24.249], [1.316, 2.165, 24.299], [8.317, 2.168, 24.298], [8.616, 1.765, 16.952], [8.313, 7.42, 24.296], [6.574, 5.021, 22.289], [4.818, 2.166, 24.291], [3.034, 3.937, 18.929], [4.818, 3.607, 22.765], [6.574, 10.27, 22.283], [1.491, 2.535, 19.252], [1.316, 8.857, 22.764], [1.316, 7.418, 24.296], [8.318, 8.859, 22.764], [3.245, 4.839, 17.072], [9.932, 4.231, 18.418], [1.307, 10.349, 18.61], [3.191, 1.476, 18.735], [1.152, 9.062, 20.632], [10.067, 11.519, 23.869], [2.985, 10.413, 20.108], [1.429, 1.186, 20.727], [6.608, 6.644, 18.629], [3.069, 7.743, 22.482], [6.569, 11.522, 23.868], [10.069, 10.271, 22.282], [6.577, 3.852, 18.682], [6.675, 5.247, 20.163], [8.256, 9.092, 20.578], [1.316, 3.61, 22.773], [8.319, 3.611, 22.771], [3.066, 11.518, 23.868], [8.322, 4.977, 24.248], [8.221, 1.142, 20.288], [10.02, 6.946, 18.631], [3.066, 6.271, 23.873], [6.571, 2.493, 22.478], [0.586, 6.825, 14.509], [4.819, 7.419, 24.299], [8.32, 10.225, 24.239], [4.95, 7.798, 19.082], [3.066, 10.27, 22.281], [3.189, 8.758, 18.806], [6.268, 6.616, 14.746], [4.27, 6.028, 12.97], [2.266, 9.934, 12.257], [5.627, 2.689, 10.926], [1.352, 5.38, 16.89], [4.304, 2.444, 14.697], [4.878, 9.138, 20.653], [3.573, 4.532, 10.956], [7.904, 4.413, 10.643], [9.66, 4.23, 15.749], [7.122, 10.481, 16.439], [4.83, 1.165, 20.4], [1.248, 8.409, 16.646], [4.409, 3.068, 17.098], [4.881, 6.442, 20.582], [10.228, 6.22, 12.928], [1.018, 2.709, 12.071], [8.099, 2.964, 14.65], [0.222, 11.112, 16.756], [4.879, 2.594, 18.962], [6.406, 1.391, 18.501], [7.989, 8.048, 16.304]]}, "run_times": ["melt and quench of 2 cells with the learned potential PET-MAD, 64 runs (166 atoms): 2,450 to 6,468 s each on 4 vCPUs (AMD EPYC, Intel Xeon).", "r²SCAN relaxation, 128 runs (166 atoms): 124 to 1,191 s each on 16 vCPUs (AMD EPYC, Intel Xeon).", "HSE06 single point, 4 runs (166 atoms): 526 to 824 s each on 16 vCPUs (AMD EPYC, Intel Xeon)."]}